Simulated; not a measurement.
{"formula": "TlAgSnBr6", "space_group": "P-31c", "property": "electric field gradients and quadrupole couplings", "method": {"name": "r²SCAN+rVV10", "program": "dft", "known_error": "In our tests on 74 crystals, 83 quadrupole couplings of various elements lay typically 10% from the measured ones, and within 25% four times in five, though small ones can be far off."}, "notes": ["The gradients are for atoms at rest. Vzz is the tensor's principal value of largest size. A coupling is the size of eQVzz/h, for the isotope's tabulated quadrupole moment Q (Stone, IAEA, INDC(NDS)-0833, 2021).", "Spin–orbit coupling is left out, which can move the gradients at and beside Tl and Sn. In our tests it moved some heavy elements' by next to nothing, and Bi's in Bi₂Se₃ by over half.", "We haven't compared a gradient at Tl with measurement, so the known error doesn't cover it.", "The remaining notes are on the crystal's structure and ground state.", "r²SCAN+rVV10 puts Cu's and Ag's filled d levels too high, so such a compound's gap is typically 1 to 2 eV too narrow, and can close."], "structure": {"cell": {"a": 7.139, "c": 13.594}, "sites": [["Tl", "2b", 0, 0, 0], ["Ag", "2c", "1/3", "2/3", 0.25], ["Sn", "2d", "2/3", "1/3", 0.25], ["Br", "12i", 0.0231, 0.3799, 0.6368]], "relaxed_in": "r²SCAN+rVV10", "starting_structure": "a calculated one from the Alexandria database"}, "values": {"sites": {"Tl": {"Vzz_1e21_V_per_m2": -1.39, "asymmetry": 0.0}, "Ag": {"Vzz_1e21_V_per_m2": 1.84, "asymmetry": 0.0}, "Sn": {"Vzz_1e21_V_per_m2": -0.128, "asymmetry": 0.0}, "Br": {"Vzz_1e21_V_per_m2": 36.4, "asymmetry": 0.42, "Vzz_axis": "towards a neighbouring Sn", "isotope": "79Br", "quadrupole_coupling_size_MHz": 272, "highest_NQR_line_MHz": 140}}}, "ground_state": {"method": "r²SCAN+rVV10", "program": "dft", "energy_above_hull_meV_per_atom": 55, "magnetic_order": "none"}, "notes_on_the_results": {"notes": ["By Löwdin's projections, Br's p orbital along the axis of Vzz holds 1.55 electrons, and the two across it 1.90 each on average. These counts move charge from anions to cations, so they compare only between sites with like neighbours, and to about 0.03 electron. In our tests such counts followed large changes of a gradient, but not always those of about 10%."]}, "run_times": {"this_property": ["r²SCAN+rVV10 single point with electric field gradients (18 atoms, 75 k-points): 15 s on 16 vCPUs (Intel Xeon).", "r²SCAN+rVV10 single point (18 atoms, 75 k-points): 22 s on 16 vCPUs (Intel Xeon).", "Together these used 9.9 vCPU-minutes."]}}